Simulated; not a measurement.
{"formula": "Ba2Pd4SnSb3", "space_group": "P-4m2", "property": "Mössbauer parameters", "of": {"nucleus": "121Sb"}, "method": {"name": "r²SCAN", "program": "dft", "known_error": "In our tests its isomer shifts missed 16 measured ones by 0.5 mm/s on average, and its quadrupole couplings missed 83 measured ones of various elements, three of them Sb's, by 10% in the median."}, "notes": ["The parameters are for atoms at rest. Velocities are for the γ ray of 37.13 keV. The coupling is eQVzz, for the ground level's tabulated quadrupole moment Q of −543 mb (Stone, IAEA, INDC(NDS)-0833, 2021). A site's number counts its element's sites in the structure's order.", "The isomer shift is against InSb, from the density at the nucleus by a straight line that is fitted to the measured shifts of 16 sites. In our tests that line put InSb itself at +0.47 mm/s, and not at zero. How well it ranks similar crystals hasn't been tested.", "Spin–orbit coupling is left out, which can move the gradients at and beside Sn and Sb. In our tests it moved some heavy elements' by next to nothing, and Bi's in Bi₂Se₃ by over half."], "values": {"sites": {"Sb1": {"isomer_shift_mm_per_s": 0.01, "quadrupole_coupling_mm_per_s": 8.52, "Vzz_1e21_V_per_m2": -19.4, "asymmetry": 0, "Vzz_axis": "along c"}, "Sb2": {"isomer_shift_mm_per_s": 0.97, "quadrupole_coupling_mm_per_s": -2.23, "Vzz_1e21_V_per_m2": 5.09, "asymmetry": 0.56, "Vzz_axis": "along c (towards a neighbouring Pd)"}}, "mean_isomer_shift_mm_per_s": 0.65}, "structure": {"cell": {"a": 4.74, "c": 10.882}, "sites": [["Ba", "2g", 0, 0.5, 0.2438], ["Pd", "1a", 0, 0, 0], ["Pd", "1b", 0.5, 0.5, 0], ["Pd", "2g", 0, 0.5, 0.6259], ["Sn", "1c", 0.5, 0.5, 0.5], ["Sb", "1d", 0, 0, 0.5], ["Sb", "2g", 0, 0.5, 0.8769]], "relaxed_in": "r²SCAN", "starting_structure": "a calculated one from the Alexandria database"}, "ground_state": {"method": "r²SCAN", "program": "dft", "energy_above_hull_meV_per_atom": 0, "magnetic_order": "none"}, "notes_on_the_results": {"notes": ["By Löwdin's projections, Sb1's valence shell holds 1.59 s and 3.38 p electrons, of which the p orbital along the axis of Vzz holds 1.27 electrons, and the two across it 1.06 each on average; Sb2's valence shell holds 1.54 s and 3.51 p electrons, of which the p orbital along the axis of Vzz holds 1.14 electrons, and the two across it 1.19 each on average. These counts move charge from anions to cations, so they compare only between sites with like neighbours, and to about 0.03 electron. In our tests such counts followed large changes of a gradient, but not always those of about 10%. In a few test crystals an s electron was worth about −19 mm/s of shift, and a p electron +1."]}, "run_times": {"this_property": ["r²SCAN single point with electric field gradients, 2 runs (10 atoms): 19 s (768 k-points) and 32 s (1,620 k-points) on 16 vCPUs (AMD EPYC).", "r²SCAN single point (10 atoms, 384 k-points): 48 s on 4 vCPUs (AMD EPYC).", "Together these used 17 vCPU-minutes."]}}